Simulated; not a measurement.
{"formula": "Sr3Au4Al2", "space_group": "C2/m", "property": "Mössbauer parameters", "of": {"nucleus": "197Au"}, "method": {"name": "r²SCAN", "program": "dft", "known_error": "Those of linear gold(I) were 11 to 38% too small, and those of square-planar gold(III) up to 1.9 mm/s off, most of all where the measured one is near zero."}, "notes": ["Spin–orbit coupling is left out, which can move the gradients at and beside Au. In our tests it moved some heavy elements' by next to nothing, and Bi's in Bi₂Se₃ by over half.", "The line was fitted to shifts from −1.47 to +2.45 mm/s, so one outside that range may be further off."], "structure": {"cell": {"a": 11.662, "b": 4.6, "c": 9.052, "beta": 112.3}, "sites": [["Sr", "2a", 0, 0, 0], ["Sr", "4i", 0.3754, 0, 0.3049], ["Au", "4i", 0.1104, 0, 0.4142], ["Au", "4i", 0.2794, 0, 0.9183], ["Al", "4i", 0.3255, 0, 0.6584]], "relaxed_in": "r²SCAN", "starting_structure": "a calculated one from the Alexandria database"}, "values": {"sites": {"Au1": {"isomer_shift_mm_per_s": null, "quadrupole_splitting_mm_per_s": -2.81, "Vzz_1e21_V_per_m2": -25.2, "asymmetry": 0.55, "Vzz_axis": "along b"}, "Au2": {"isomer_shift_mm_per_s": null, "quadrupole_splitting_mm_per_s": 3.69, "Vzz_1e21_V_per_m2": 31.9, "asymmetry": 0.75, "Vzz_axis": "at 84° to its shortest bond (to Al)"}}}, "ground_state": {"method": "r²SCAN", "program": "dft", "energy_above_hull_meV_per_atom": 23, "magnetic_order": "none"}, "notes_on_the_results": {"notes": ["The parameters are for atoms at rest. Velocities are for the γ ray of 77.3 keV. The splitting has the sign of eQVzz, for the ground level's tabulated quadrupole moment Q of +547 mb (Stone, IAEA, INDC(NDS)-0833, 2021). A site's number counts its element's sites in the structure's order.", "At Au1 the isomer shift comes out as +5.73 mm/s.", "At Au2 the isomer shift comes out as +6.12 mm/s.", "By Löwdin's projections in the DFT code, Au1's d orbitals hold 9.63 electrons, and dxy + dx²−y² − (dxz + dyz)/2 − dz² is +0.05, with z along the axis of Vzz; Au2's d orbitals hold 9.68 electrons, and dxy + dx²−y² − (dxz + dyz)/2 − dz² is −0.02, with z along the axis of Vzz. These counts move charge from anions to cations, so they compare only between sites with like neighbours, and to about 0.03 electron. A positive imbalance makes Vzz more positive, but uneven p orbitals, which aren't counted, often outweigh it.", "The isomer shift is against a source in Pt, from the density at the nucleus by a straight line that is fitted to the measured shifts of 12 sites. It misses those by nearly a fifth of their range, so the shift isn't given as a value."]}, "run_times": {"this_property": ["r²SCAN single point with electric field gradients (9 atoms, 1,944 k-points): 56 s on 16 vCPUs (Intel Xeon).", "r²SCAN single point with electric field gradients on a coarser k-mesh as a check (9 atoms, 864 k-points): 88 s on 4 vCPUs (Intel Xeon).", "r²SCAN single point (9 atoms, 480 k-points): 15 s on 16 vCPUs (AMD EPYC).", "Together these used 25 vCPU-minutes."]}}